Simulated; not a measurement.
{"subject": "A step of wet etching: the Si–C bond of Si(OSiH₃)₂(OH)–CH₃, attacked in water by F⁻ with NH₄⁺, with 3 further water molecules", "context": "The cluster is a free molecule that stands for one site of a low-k organosilicate, with no lattice to hold it. The etchant is met in ammonium fluoride. Clusters and etchants are crossed systematically, so this needn't be a workable etch, and one step's rate isn't a film's etch rate.", "cluster_smiles": "O[Si:1](O[SiH3])(O[SiH3])[CH3:2]", "etchant_smiles": "[F-:3].[NH4+]", "numbered_atoms": "1 is the centre, 2 leaves it, and 3 or an atom like it attacks. Protons on N, O, S and halogens are free to move, so the names are of the starting forms.", "total_charge": 0, "method": {"search": "A learned potential (OrbMol-v2), with a correction for the solvent that we fitted to DFT, searched at random for the complexes, intermediates and saddles, with protons passing directly or by way of the other molecules. It kept only paths on which the named etchant breaks the named bond, though a water may bind the centre too, and which leave the cluster's other bonds whole. So an attack by another of the molecules, on another bond or on a capping group may be faster. Most of that search ran on a quicker network that we taught to copy the potential, which then refined the lowest. All structures are closed shells, so no path by way of radicals, or of the solid's own electrons and holes, was searched.", "structures_and_vibrations": "B3LYP-D4 in PySCF, in a C-PCM continuum of water with SMD's radii (but at least 2 Å for metals), then converged the lowest candidates, followed each saddle downhill to both its ends by relaxations in short steps, and gave the vibrations, by differences of its forces. Its basis is def2-SVP on H to F, and def2-TZVP on heavier atoms without the main groups' f functions, with diffuse functions on N, chalcogens and halogens. Every structure, vibration and energy here is from DFT or beyond. ", "energies": "Final energies are single points by PySCF, in the def2-TZVPD basis with density fitting, in SMD's continuum of water at 25 °C, with SMD18's radii for Br and I and at least 2 Å for each metal. Elements past Kr have def2's scalar-relativistic core potentials, and there is no other relativity, no spin–orbit coupling and no counterpoise correction. The second continuum is C-PCM, with 1.2 times the van der Waals radii (1.32 Å for H, and at least 2.4 Å for metals) and no surface tensions. The values in a vacuum are on the same structures. There most ions with two or more negative charges don't bind their last electrons, which only the basis holds in. CCSD(T) is a composite estimate of its basis limit in a vacuum, with ωB97M-V's solvation energy added: Hartree–Fock in quadruple zeta, MP2's correlation extrapolated from triple and quadruple zeta (both by PySCF), and Psi4's DLPNO-CCSD(T) less its local MP2 in triple zeta, with its normal cut-offs, but for a tight one on pairs and looser ones on triples. The bases are jun-cc-pV(n+d)Z for H, B to F and Al to Cl, cc-pwCVnZ for the d block, and aug-cc-pwCVnZ less its highest diffuse shell for the heavier p block, with core potentials from Cu on. The d block's outer cores and the heavier p block's d shells are correlated, and other cores are frozen. On 14 small reactions of ours, the local approximation was 0.014 eV (0.6% of their mean size) from canonical CCSD(T) on average, and at most 0.04 eV (3%), and bound every complex a little too weakly.", "charges_and_bond_orders": "Charges, Wiberg's bond orders (both in intrinsic atomic orbitals) and frontier levels are ωB97M-V's in SMD. Atoms are numbered by their lines in that point's own structure, and angles are in degrees.", "free_energies": "A free energy adds to each method's energy the zero-point and thermal terms of a rigid rotor and harmonic oscillator, with Grimme's free-rotor entropy for soft modes, at 1 mol/L. Each state is the lowest arrangement that was found for it, with no symmetry number or entropy of conformers, so values are for one bond. Changes of conformer and of hydrogen bonds, the moves of protons away from an intermediate's centre or within the reactants' and products' complexes, and a metal's uptake of water are all taken to be fast.", "barriers_and_rates": "The barrier is the largest rise in free energy along the path, from the separate reactants, their complex, or any intermediate that is reached before that rise's top. B3LYP-D4, with estimated thermal terms, judges which minima off the path are so reached. But where such a minimum seemed deep enough to raise the barrier, and its way in lay within about 30 kJ/mol of that top, ωB97M-V at 25 °C settles it for all methods. Every method's barrier is along the path that is lowest by ωB97M-V, which needn't be its own lowest. Rates are Eyring's, with no tunnelling or recrossing. The continuum is that of pure water at 25 °C at every temperature, which is a rough stand-in for a hot or concentrated bath, and its own entropy is counted in the energy. Bringing molecules together costs a gas's entropy here, so a barrier from the separate reactants probably grows too fast with temperature, by roughly 15 kJ/mol in 100 K, and these rates give no reliable activation energy."}, "known_errors": "These calculations missed their check against measurements, in every method. On 31 measured rates of molecules in water, ωB97M-V's barriers are 13 kJ/mol (17%) off on average, which is over a hundredfold in rate. It orders 49 of 53 clearly different pairs of molecules' rates rightly, but its differences are about as far off as the measured ones are large. Against 19 etch rates of Si, Ge and their compounds, each taken as one site's barrier, it's 27 kJ/mol (30%) off, and orders only 16 of 21 clear pairs rightly, so it doesn't predict selectivities. Its 22 activation energies are 30 kJ/mol (51%) too low on average. No molecule tested an oxidation, fluoride's attack on Si, or any bond of Si or Ge but Si–O, and nothing tested HfO₂, ZrO₂, a low-k film or any III–V compound but AlN. In our own tests, three new searches in place of the one, with an earlier and less thorough way of following them up, moved 102 barriers by 4 kJ/mol (6%) on average, 13 of them by over 10, and by at most 26. Converging and vibrating the structures again in a triple-zeta basis on every atom moved 21 smaller cases' barriers by 1.2 kJ/mol (1.4%) on average, and by at most 4. The forces leave out the grid's response. Adding it, on a finer grid, moved 34 structures' free energies by 0.3 kJ/mol on average (0.4% of a typical barrier), and by at most 3.", "separate_reactants": {"about": "The zero of every level is the cluster alone at 1 mol/L, and the etchant together with its waters at 1 mol/L, each in the continuum. That leaves out the coming together of F⁻ and NH₄⁺ from a dilute bath, whose free energy is −6 kJ/mol by ωB97M-V at 1 mol/L, from three waters round each. The etchant's waters are arranged as in a further search, for forms with fewer hydrogen bonds, whose softer vibrations lower the free energy. ", "cluster": {"centre": "Si2", "centre's_charge": 1.85, "centre's_neighbours": [{"atoms": "Si2–C1", "group": "CH₃, which leaves", "length_ang": 1.836, "bond_order": 0.81, "charge": -0.94}, {"atoms": "Si2–O3", "group": "OH", "length_ang": 1.646, "bond_order": 0.76, "charge": -0.91, "hydrogen_bonds_accepted": 0, "angle_from_the_leaving_atom": 108}, {"atoms": "Si2–O4", "group": "O(Si)", "length_ang": 1.638, "bond_order": 0.72, "charge": -1.02, "hydrogen_bonds_accepted": 0, "angle_from_the_leaving_atom": 112}, {"atoms": "Si2–O6", "group": "O(Si)", "length_ang": 1.639, "bond_order": 0.72, "charge": -1.02, "hydrogen_bonds_accepted": 0, "angle_from_the_leaving_atom": 110}], "highest_filled_eV": -10.955, "lowest_empty_eV": 0.766, "imaginary_modes_counted_as_real_per_cm": ["15i"]}, "etchant_with_its_waters": {"molecules": "F⁻ + NH₄⁺ + 3 H₂O", "highest_filled_eV": -11.274, "imaginary_modes_counted_as_real_per_cm": ["50i", "33i", "23i", "15i"]}}, "mechanism": "direct: no adduct of the new group was found to lie on the path", "lowest_path_found": [{"point": "the reactants' complex", "molecules": "Si₃CH₁₀O₃ + F⁻ + NH₄⁺ + 3 H₂O", "free_energy_at_25_C_kJ_per_mol": {"ωB97M-V": 31.9, "PBE0-D3(BJ)": 24.3, "r²SCAN-D4": 24.3, "LC-ωPBE-D3(BJ)": 33.3, "ωB97M-V in C-PCM": 25.8}, "energy_without_thermal_terms_by_ωB97M-V_kJ_per_mol": -50.2, "centre": "Si2", "centre's_charge": 1.82, "centre's_neighbours": [{"atoms": "Si2–C7", "group": "CH₃, which leaves", "length_ang": 1.842, "bond_order": 0.81, "charge": -0.94}, {"atoms": "Si2–O1", "group": "OH", "length_ang": 1.627, "bond_order": 0.81, "charge": -0.94, "hydrogen_bonds_accepted": 0, "angle_from_the_leaving_atom": 110}, {"atoms": "Si2–O3", "group": "O(Si)", "length_ang": 1.658, "bond_order": 0.68, "charge": -1.01, "hydrogen_bonds_accepted": 1, "angle_from_the_leaving_atom": 110}, {"atoms": "Si2–O5", "group": "O(Si)", "length_ang": 1.637, "bond_order": 0.72, "charge": -1.01, "hydrogen_bonds_accepted": 0, "angle_from_the_leaving_atom": 112}]}, {"point": "saddle 1", "what": "Between the two ends of its descents, Si2–F8 forms, Si2–C7 breaks and H24 moves from N9 to C7.", "unstable_mode_per_cm": "1393i", "that_mode_mostly_changes": ["N9–H24", "C7–H24"], "free_energy_at_25_C_kJ_per_mol": {"ωB97M-V": 187.5, "PBE0-D3(BJ)": 189.2, "r²SCAN-D4": 174.8, "LC-ωPBE-D3(BJ)": 198.6, "ωB97M-V in C-PCM": 186.9}, "energy_without_thermal_terms_by_ωB97M-V_kJ_per_mol": 123.1, "centre": "Si2", "centre's_charge": 1.88, "centre's_neighbours": [{"atoms": "Si2–C7", "group": "CH₄, which leaves", "length_ang": 2.229, "bond_order": 0.34, "charge": -0.89}, {"atoms": "Si2–O1", "group": "OH", "length_ang": 1.642, "bond_order": 0.78, "charge": -0.92, "hydrogen_bonds_accepted": 0, "angle_from_the_leaving_atom": 88}, {"atoms": "Si2–O3", "group": "O(Si)", "length_ang": 1.648, "bond_order": 0.69, "charge": -1.02, "hydrogen_bonds_accepted": 0, "angle_from_the_leaving_atom": 91}, {"atoms": "Si2–O5", "group": "O(Si)", "length_ang": 1.645, "bond_order": 0.69, "charge": -1.01, "hydrogen_bonds_accepted": 0, "angle_from_the_leaving_atom": 85}, {"atoms": "Si2–F8", "group": "F", "length_ang": 1.766, "bond_order": 0.45, "charge": -0.59, "hydrogen_bonds_accepted": 2, "angle_from_the_leaving_atom": 177}], "other_changing_bonds": [{"atoms": "C7–H24", "length_ang": 1.372, "bond_order": 0.45}, {"atoms": "N9–H24", "length_ang": 1.382, "bond_order": 0.37}], "other_imaginary_modes_counted_as_real_per_cm": ["36i"]}, {"point": "the products' complex", "molecules": "Si₃H₆O₃F⁻ + CH₄ + NH₄⁺ + 3 H₂O", "free_energy_at_25_C_kJ_per_mol": {"ωB97M-V": -49.2, "PBE0-D3(BJ)": -47.1, "r²SCAN-D4": -58.1, "LC-ωPBE-D3(BJ)": -40.0, "ωB97M-V in C-PCM": -56.1}, "energy_without_thermal_terms_by_ωB97M-V_kJ_per_mol": -125.4, "centre": "Si2", "centre's_charge": 1.94, "centre's_neighbours": [{"atoms": "Si2–C7", "group": "CH₄, which leaves", "length_ang": 3.85, "bond_order": 0, "charge": -0.66}, {"atoms": "Si2–O1", "group": "O", "length_ang": 1.575, "bond_order": 0.96, "charge": -1.04, "hydrogen_bonds_accepted": 3}, {"atoms": "Si2–O3", "group": "O(Si)", "length_ang": 1.63, "bond_order": 0.7, "charge": -1.02, "hydrogen_bonds_accepted": 0}, {"atoms": "Si2–O5", "group": "O(Si)", "length_ang": 1.63, "bond_order": 0.7, "charge": -1.02, "hydrogen_bonds_accepted": 0}, {"atoms": "Si2–F8", "group": "F", "length_ang": 1.626, "bond_order": 0.6, "charge": -0.6, "hydrogen_bonds_accepted": 0}], "imaginary_modes_counted_as_real_per_cm": ["58i", "12i"]}], "barrier": {"at_25_C_kJ_per_mol": {"ωB97M-V": 187.5, "PBE0-D3(BJ)": 189.2, "r²SCAN-D4": 174.8, "LC-ωPBE-D3(BJ)": 198.6, "ωB97M-V in C-PCM": 186.9}, "range_over_the_methods_kJ_per_mol": 23.8, "that_range_as_percent_of_ωB97M-V's_barrier": 13, "by_ωB97M-V_it_runs": "from the separate reactants to saddle 1", "its_parts_by_ωB97M-V_kJ_per_mol": {"energy_in_a_vacuum": 21.5, "the_continuum": 101.7, "zero_point_energy": -0.2, "thermal_enthalpy": -3.4, "minus_T_times_entropy": 67.9}, "the_same_rise_by_the_structures'_B3LYP-D4_kJ_per_mol": 214.1}, "rates": [{"celsius": 25, "barrier_by_ωB97M-V_kJ_per_mol": 187.5, "log10_of_the_rate_per_second_with_1_mol_per_L_of_etchant_with_its_parts_together": {"ωB97M-V": -20.1, "PBE0-D3(BJ)": -20.3, "r²SCAN-D4": -17.8, "LC-ωPBE-D3(BJ)": -22.0, "ωB97M-V in C-PCM": -19.9}}, {"celsius": 80, "barrier_by_ωB97M-V_kJ_per_mol": 199.3, "log10_of_the_rate_per_second_with_1_mol_per_L_of_etchant_with_its_parts_together": {"ωB97M-V": -16.6, "PBE0-D3(BJ)": -16.9, "r²SCAN-D4": -14.7, "LC-ωPBE-D3(BJ)": -18.2, "ωB97M-V in C-PCM": -16.5}}], "another_path": {"mechanism": "associative: the centre takes a new group, and the bond breaks afterwards", "points": ["the reactants' complex", {"point": "saddle 2", "what": "Between the two ends of its descents, Si2–F8 forms.", "unstable_mode_per_cm": "130i", "that_mode_mostly_changes": ["Si2–F8"], "free_energy_at_25_C_kJ_per_mol": {"ωB97M-V": 60.6, "PBE0-D3(BJ)": 65.6, "r²SCAN-D4": 59.8, "LC-ωPBE-D3(BJ)": 69.4, "ωB97M-V in C-PCM": 58.7}, "energy_without_thermal_terms_by_ωB97M-V_kJ_per_mol": -29.1, "centre": "Si2", "centre's_charge": 1.79, "centre's_neighbours": [{"atoms": "Si2–C7", "group": "CH₃, which leaves", "length_ang": 1.855, "bond_order": 0.8, "charge": -0.91}, {"atoms": "Si2–O1", "group": "OH", "length_ang": 1.678, "bond_order": 0.71, "charge": -0.88, "hydrogen_bonds_accepted": 1, "angle_from_the_leaving_atom": 121}, {"atoms": "Si2–O3", "group": "O(Si)", "length_ang": 1.7, "bond_order": 0.62, "charge": -1.03, "hydrogen_bonds_accepted": 0, "angle_from_the_leaving_atom": 102}, {"atoms": "Si2–O5", "group": "O(Si)", "length_ang": 1.659, "bond_order": 0.69, "charge": -1.01, "hydrogen_bonds_accepted": 0, "angle_from_the_leaving_atom": 117}, {"atoms": "Si2–F8", "group": "F", "length_ang": 2.172, "bond_order": 0.22, "charge": -0.66, "hydrogen_bonds_accepted": 2, "angle_from_the_leaving_atom": 83}]}, {"point": "intermediate 1", "what": "an adduct", "molecules": "Si₃CH₁₀O₃F⁻ + NH₄⁺ + 3 H₂O", "free_energy_at_25_C_kJ_per_mol": {"ωB97M-V": 54.4, "PBE0-D3(BJ)": 58.2, "r²SCAN-D4": 51.4, "LC-ωPBE-D3(BJ)": 63.9, "ωB97M-V in C-PCM": 48.5}, "energy_without_thermal_terms_by_ωB97M-V_kJ_per_mol": -37.9, "centre": "Si2", "centre's_charge": 1.79, "centre's_neighbours": [{"atoms": "Si2–C7", "group": "CH₃, which leaves", "length_ang": 1.87, "bond_order": 0.77, "charge": -0.92}, {"atoms": "Si2–O1", "group": "OH", "length_ang": 1.695, "bond_order": 0.68, "charge": -0.88, "hydrogen_bonds_accepted": 1, "angle_from_the_leaving_atom": 121}, {"atoms": "Si2–O3", "group": "O(Si)", "length_ang": 1.768, "bond_order": 0.53, "charge": -1.01, "hydrogen_bonds_accepted": 1, "angle_from_the_leaving_atom": 94}, {"atoms": "Si2–O5", "group": "O(Si)", "length_ang": 1.678, "bond_order": 0.67, "charge": -1.0, "hydrogen_bonds_accepted": 0, "angle_from_the_leaving_atom": 120}, {"atoms": "Si2–F8", "group": "F", "length_ang": 1.846, "bond_order": 0.39, "charge": -0.63, "hydrogen_bonds_accepted": 1, "angle_from_the_leaving_atom": 91}]}, {"point": "saddle 3", "what": "Between the two ends of its descents, Si2–C7 breaks and H13 moves from O1 to C7.", "unstable_mode_per_cm": "1608i", "that_mode_mostly_changes": ["C7–H13", "O1–H13"], "free_energy_at_25_C_kJ_per_mol": {"ωB97M-V": 188.7, "PBE0-D3(BJ)": 182.2, "r²SCAN-D4": 172.2, "LC-ωPBE-D3(BJ)": 198.4, "ωB97M-V in C-PCM": 180.3}, "energy_without_thermal_terms_by_ωB97M-V_kJ_per_mol": 116.2, "centre": "Si2", "centre's_charge": 1.89, "centre's_neighbours": [{"atoms": "Si2–C7", "group": "CH₃, which leaves", "length_ang": 2.279, "bond_order": 0.3, "charge": -0.93}, {"atoms": "Si2–O1", "group": "OH", "length_ang": 1.652, "bond_order": 0.72, "charge": -0.97, "hydrogen_bonds_accepted": 2, "angle_from_the_leaving_atom": 80}, {"atoms": "Si2–O3", "group": "O(Si)", "length_ang": 1.648, "bond_order": 0.7, "charge": -1.01, "hydrogen_bonds_accepted": 0, "angle_from_the_leaving_atom": 88}, {"atoms": "Si2–O5", "group": "O(Si)", "length_ang": 1.648, "bond_order": 0.7, "charge": -1.01, "hydrogen_bonds_accepted": 0, "angle_from_the_leaving_atom": 88}, {"atoms": "Si2–F8", "group": "F", "length_ang": 1.717, "bond_order": 0.49, "charge": -0.6, "hydrogen_bonds_accepted": 1, "angle_from_the_leaving_atom": 176}], "other_changing_bonds": [{"atoms": "O1–H13", "length_ang": 1.195, "bond_order": 0.43}, {"atoms": "C7–H13", "length_ang": 1.456, "bond_order": 0.34}]}, "the products' complex"], "barrier_at_25_C_kJ_per_mol": {"ωB97M-V": 188.7, "PBE0-D3(BJ)": 182.2, "r²SCAN-D4": 172.2, "LC-ωPBE-D3(BJ)": 198.4, "ωB97M-V in C-PCM": 180.3}}, "net_reaction": {"about": "That bond's reaction with the neutral reagent, between separate molecules in the continuum with no explicit water, each at 1 mol/L but for water, which is pure. Against eight measured equilibria, ωB97M-V's net reactions are 28 kJ/mol (109%) too favourable for the four in which HF replaces a borate's OH, and 6 (47%) off on average for the rest. Against the NBS tables (Wagman et al., J. Phys. Chem. Ref. Data 11, Suppl. 2, 1982), ωB97M-V in SMD hydrates a lone HF 14 kJ/mol (43%) too weakly, and a water 4 kJ/mol (16%) too strongly, which by itself makes the side with HF too high.", "smiles": "C[Si](O)(O[SiH3])O[SiH3] + F >> C + O[Si](F)(O[SiH3])O[SiH3]", "free_energy_at_25_C_kJ_per_mol": {"ωB97M-V": -127.1, "PBE0-D3(BJ)": -120.1, "r²SCAN-D4": -133.5, "LC-ωPBE-D3(BJ)": -120.8, "CCSD(T)": -130.2, "ωB97M-V in C-PCM": -133.3}, "energy_without_thermal_terms_by_ωB97M-V_kJ_per_mol": -126.7}, "starts_in_the_search": 7527, "series": ["Si–CH₃, with OH or OSiH₃ on the centre, in which what changes is the number of OSiH₃ groups on the centre", "Si(OSiH₃)₂(OH)–CH₃ with each etchant"], "structures_ang": {"the separate cluster": ["C -2.370 0.268 -0.592", "Si -0.568 0.614 -0.525", "O -0.275 1.961 -1.425", "O 0.326 -0.616 -1.134", "Si 1.053 -2.071 -0.889", "O -0.092 0.852 1.025", "Si 1.154 0.907 2.098", "H -2.609 -0.626 0.006", "H -2.947 1.116 -0.190", "H -2.694 0.088 -1.629", "H 0.640 2.259 -1.546", "H 2.512 -1.926 -1.109", "H 0.805 -2.539 0.496", "H 0.502 -3.053 -1.853", "H 1.724 2.275 2.136", "H 0.633 0.546 3.437", "H 2.209 -0.055 1.694"], "the reactants' complex": ["O 0.206 2.241 -0.421", "Si -0.975 1.387 0.301", "O -1.606 0.279 -0.759", "Si -2.383 0.210 -2.215", "O -0.353 0.482 1.515", "Si -0.531 -0.183 3.006", "C -2.294 2.528 0.896", "F 2.314 1.034 -1.130", "N 1.478 -1.069 -2.460", "O 3.091 -0.038 1.104", "O -0.221 -2.277 -0.549", "O 1.721 -2.374 1.378", "H 0.844 -1.596 -1.812", "H -3.156 -1.052 -2.259", "H -3.294 1.371 -2.362", "H -1.387 0.221 -3.314", "H -1.454 0.649 3.819", "H 0.794 -0.234 3.664", "H -1.088 -1.551 2.890", "H -3.107 1.962 1.379", "H -2.724 3.098 0.057", "H -1.889 3.245 1.628", "H 2.243 -1.534 1.286", "H 2.801 0.403 0.257", "H 2.259 -1.668 -2.743", "H 1.843 -0.205 -1.957", "H 0.955 -0.790 -3.297", "H 2.812 0.564 1.811", "H 1.051 1.773 -0.716", "H -0.743 -1.470 -0.384", "H 0.439 -2.318 0.187", "H 2.354 -3.085 1.197"], "saddle 1": ["O 0.076 -0.912 -1.587", "Si 0.088 -0.786 0.049", "O -1.184 -0.259 0.955", "Si -1.691 1.109 1.714", "O 1.365 -1.372 0.906", "Si 2.723 -0.824 1.654", "C -0.681 -2.876 0.146", "F 0.775 0.840 -0.001", "N -2.812 -1.609 -0.991", "O 1.913 3.004 1.397", "O 0.967 0.974 -3.363", "O 0.055 2.952 -1.688", "H 0.444 -0.178 -2.138", "H -2.969 0.786 2.390", "H -1.917 2.207 0.744", "H -0.700 1.547 2.727", "H 3.637 -0.169 0.687", "H 3.401 -2.000 2.248", "H 2.377 0.137 2.729", "H 0.286 -3.215 -0.251", "H -1.388 -3.632 -0.245", "H -0.696 -2.991 1.239", "H -2.736 -0.645 -1.321", "H -1.641 -2.086 -0.433", "H -3.090 -2.194 -1.784", "H -3.563 -1.645 -0.296", "H 1.933 2.769 2.336", "H 1.524 2.222 0.963", "H 1.932 1.003 -3.439", "H 0.722 1.807 -2.893", "H 0.244 2.312 -0.974", "H 0.605 3.723 -1.483"], "the products' complex": ["O 1.117 0.193 -0.273", "Si 1.074 -1.381 -0.277", "O 0.495 -2.064 1.085", "Si -0.006 -1.937 2.644", "O 0.259 -2.020 -1.535", "Si -0.977 -2.963 -2.068", "C -2.590 -0.353 0.312", "F 2.575 -1.987 -0.429", "N 0.111 2.042 1.368", "O 3.189 1.872 -0.318", "O -0.105 1.658 -2.152", "O 1.152 3.769 -0.759", "H 0.622 3.180 -1.343", "H 0.997 -2.578 3.529", "H -1.306 -2.632 2.788", "H -0.157 -0.512 3.024", "H -2.019 -2.107 -2.682", "H -1.565 -3.728 -0.942", "H -0.450 -3.902 -3.086", "H -3.624 -0.071 0.067", "H -2.517 -1.448 0.385", "H -1.913 0.010 -0.473", "H 0.550 2.078 2.292", "H 0.472 1.206 0.810", "H 0.360 2.888 0.822", "H -0.906 1.983 1.481", "H 2.482 1.168 -0.332", "H 3.750 1.685 -1.084", "H -1.059 1.560 -2.012", "H 0.315 1.047 -1.486", "H -2.305 0.095 1.275", "H 1.979 3.249 -0.631"], "saddle 2": ["O 1.757 -0.608 -0.989", "Si 1.129 -0.398 0.552", "O 1.088 -2.055 0.932", "Si 1.436 -3.494 0.245", "O -0.504 -0.110 0.626", "Si -1.806 -1.078 0.893", "C 2.170 0.287 1.927", "F 1.155 1.659 -0.143", "N -0.808 1.633 -1.987", "O -0.433 3.158 1.308", "O -2.731 2.694 -0.135", "O -0.374 -1.129 -2.785", "H 1.987 0.238 -1.403", "H 1.046 -4.567 1.194", "H 0.690 -3.695 -1.025", "H 2.889 -3.623 -0.044", "H -1.773 -1.670 2.253", "H -3.015 -0.228 0.770", "H -1.886 -2.169 -0.110", "H 3.125 0.668 1.531", "H 2.390 -0.487 2.677", "H 1.662 1.127 2.423", "H -1.656 1.913 -1.453", "H -0.873 0.652 -2.320", "H 0.011 1.705 -1.335", "H -0.685 2.259 -2.788", "H -0.444 2.807 2.210", "H 0.203 2.577 0.812", "H -1.968 2.864 0.473", "H -3.252 2.005 0.306", "H -0.940 -1.825 -2.417", "H 0.412 -1.111 -2.196"], "intermediate 1": ["O -1.235 -0.702 0.442", "Si 0.240 -0.733 -0.393", "O -0.532 0.009 -1.800", "Si -1.020 -0.716 -3.186", "O 0.615 -2.104 -1.284", "Si 1.221 -3.592 -0.950", "C 1.494 0.642 -0.202", "F 0.929 -1.612 1.077", "N 0.137 2.303 2.609", "O -1.174 2.647 -1.590", "O 1.075 -0.240 3.356", "O -2.057 1.891 0.935", "H -1.871 0.936 0.771", "H -1.815 0.288 -3.944", "H -1.891 -1.896 -2.946", "H 0.113 -1.134 -4.052", "H 1.234 -4.344 -2.231", "H 0.377 -4.337 0.017", "H 2.612 -3.528 -0.436", "H 0.988 1.619 -0.197", "H 2.116 0.562 0.700", "H 2.160 0.638 -1.082", "H -0.102 2.872 3.428", "H -1.177 -1.120 1.314", "H 0.889 2.769 2.090", "H 0.466 1.356 2.918", "H -0.922 1.695 -1.718", "H -1.874 2.811 -2.239", "H 0.510 -0.693 4.001", "H 1.033 -0.795 2.541", "H -0.706 2.201 1.983", "H -1.833 2.308 0.070"], "saddle 3": ["O 1.089 -0.432 0.683", "Si 0.861 0.162 -0.841", "O 0.866 -0.850 -2.142", "Si -0.255 -1.737 -2.962", "O 1.030 1.774 -1.143", "Si 0.021 3.069 -1.285", "C 3.135 0.011 -0.825", "F -0.852 0.230 -0.748", "N -2.095 0.772 1.739", "O -0.249 -2.715 1.250", "O 0.515 1.215 2.752", "O -2.472 -1.883 2.598", "H 2.189 -0.342 0.224", "H -1.242 -0.862 -3.640", "H -0.967 -2.659 -2.041", "H 0.474 -2.530 -3.979", "H -0.772 3.261 -0.045", "H 0.870 4.262 -1.510", "H -0.902 2.901 -2.433", "H 3.738 0.708 -0.218", "H 3.639 -0.970 -0.857", "H 3.141 0.401 -1.853", "H -2.360 -0.176 2.098", "H -1.230 1.091 2.229", "H -1.868 0.690 0.736", "H -2.859 1.440 1.879", "H 0.260 -1.885 1.045", "H -0.486 -3.078 0.383", "H 0.817 0.632 2.006", "H 0.909 2.081 2.572", "H -3.248 -2.333 2.232", "H -1.697 -2.249 2.098"]}, "run_times": ["search by a learned potential (OrbMol-v2) plus a model of solvation (32 atoms): 892 s on 32 vCPUs (Intel Xeon).", "convergence of saddles, with the descents to their ends, by B3LYP-D4 in C-PCM water, in PySCF, 3 runs (32 atoms): 676 to 1,152 s each on 16 vCPUs (AMD EPYC, Intel Xeon).", "relaxation of the lowest candidates by B3LYP-D4 in C-PCM water, in PySCF, 3 runs (32 atoms): 450 to 857 s each on 16 vCPUs (AMD EPYC, Intel Xeon).", "vibrations by B3LYP-D4 in C-PCM water, in PySCF, 6 runs (32 atoms): 680 to 1,022 s each on 32 vCPUs (AMD EPYC, Intel Xeon).", "search by a learned potential (OrbMol-v2) plus a model of solvation, 3 runs (14 to 17 atoms): 109 to 397 s each on 16 vCPUs (AMD EPYC).", "relaxation of the lowest candidates by B3LYP-D4 in C-PCM water, in PySCF (17 atoms): 146 s on 8 vCPUs (AMD EPYC).", "vibrations by B3LYP-D4 in C-PCM water, in PySCF, 2 runs (14 to 17 atoms): 130 to 178 s each on 16 vCPUs (AMD EPYC).", "relaxation of the lowest candidates by B3LYP-D4 in C-PCM water, in PySCF, 4 runs (2 to 15 atoms): 12 to 327 s each on 4 vCPUs (AMD EPYC).", "vibrations by B3LYP-D4 in C-PCM water, in PySCF, 3 runs (2 to 15 atoms): 7 to 250 s each on 4 vCPUs (AMD EPYC).", "search by a learned potential (OrbMol-v2) plus a model of solvation, 2 runs (2 to 5 atoms): 11 to 12 s each on 4 vCPUs (AMD EPYC).", "def2-TZVPD single points in PySCF, in four functionals in SMD water, and in ωB97M-V also in C-PCM and a vacuum, 6 runs (32 atoms): 941 to 1,222 s each on 8 vCPUs (AMD EPYC).", "def2-TZVPD single points in PySCF, in four functionals in SMD water, and in ωB97M-V also in C-PCM and a vacuum, 5 runs (2 to 17 atoms): 11 to 255 s each on 4 vCPUs (AMD EPYC)."]}